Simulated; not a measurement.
{"formula": "ScSnTaO6", "space_group": "P4_2nm", "property": "effective masses", "method": {"name": "r²SCAN without spin–orbit coupling or phonons, as the bare bands' conductivity masses, averaged over each edge's carriers at 300 K", "program": "The DFT code and BoltzTraP2 26.3.1", "known_error": "In our tests against HSE06 with spin–orbit coupling, r²SCAN's mean masses were 8% off for the electrons of 12 semiconductors and 13% off for the holes of nine, which were mostly too light."}, "notes": ["A carrier's mass is the harmonic mean over directions.", "The distance to the next band is the least at one k-point, among the states within 0.1 eV of the edge.", "The remaining notes are on the crystal's structure and ground state.", "In a wide-gap oxide of Ti, V, Nb, Ta, Mo or W, the gap in r²SCAN is typically 0 to 15% below the measured edge of absorption, by our tests."], "structure": {"cell": {"a": 4.769, "c": 9.457}, "sites": [["Sc", "2a", 0, 0, 0], ["Sn", "2a", 0, 0, 0.3318], ["Ta", "2a", 0, 0, 0.6678], ["O", "4c", 0.1896, 0.1896, 0.5038], ["O", "4c", 0.1945, 0.1945, 0.8228], ["O", "4c", 0.2036, 0.2036, 0.1693]], "relaxed_in": "r²SCAN", "starting_structure": "a calculated one from the Alexandria database"}, "values": {"electron_mass_mₑ": 1.0, "electron_masses_by_direction_mₑ": {"in the ab plane": 1.8, "along c": 0.55}, "electron_density_of_states_mass_mₑ": 1.2, "effective_density_of_conduction_states_at_300_K_per_cm3": 3.2e+19, "conduction_bottom_at": "Γ", "distance_to_the_next_conduction_band_eV": 1.03, "hole_mass_mₑ": 1.9, "hole_masses_by_direction_mₑ": {"in the ab plane": 1.8, "along c": 2.1}, "hole_density_of_states_mass_mₑ": 1.9, "effective_density_of_valence_states_at_300_K_per_cm3": 6.4e+19, "valence_top_at": "Γ", "distance_to_the_next_valence_band_eV": 0.28}, "ground_state": {"method": "r²SCAN", "program": "dft", "energy_above_hull_meV_per_atom": 36, "magnetic_order": "none"}, "run_times": {"this_property": ["r²SCAN single point with band energies, 2 runs (18 atoms, 75 k-points): 19 s (bands at 25 k-points) and 22 s (bands at 32 k-points) on 4 vCPUs (AMD EPYC).", "r²SCAN single point with band energies, 4 runs (18 atoms, 75 k-points): from 25 s (bands at 320 k-points) to 36 s (bands at 144 k-points) on 16 vCPUs, summing to 1.9 min.", "BoltzTraP2, band interpolation and Boltzmann transport (18 atoms, 3 bands, 269 irreducible k-points): 8 s on 4 vCPUs (AMD EPYC).", "Together these used 34 vCPU-minutes."]}}